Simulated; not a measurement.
{"material": "amorphous Nb₀.₈Ti₀.₂O₂.₄ on 4H-SiC", "family": "amorphous insulators on GaN and silicon carbide", "design": {"channel": "4H-SiC", "host": "Nb", "guest": "Ti", "share": 0.2, "nitrogen": 0}, "what": "one periodic stack of amorphous Nb₀.₈Ti₀.₂O₂.₄ and 4H-SiC(0001), with two interfaces", "formula": "Nb20Ti5C120H24O72Si120", "method": "Quenched from the melt with the learned potential PET-MAD, and partly relaxed in r²SCAN with the channel's inner planes held. The barriers use this stack's line-up, HSE06 edges for the channel, and dielectric-dependent PBE0 edges for the vibrating glass. The channel is two mirrored halves, whose backs are capped with hydrogen and face each other across a gap.", "check_against_measurements": {"summary": "Barriers for holes were compared with 18 photoemission values from three groups, mostly of simple oxides on GaN. A change of insulator within one group's values was 0.63 eV off, against 1.03 eV for predicting no change, but among the metal oxides alone it was hardly better than predicting no change. Barriers for electrons failed the same check (1.6 eV off, no better than no change), and oxynitrides, the interface's own dipole and the other properties are unchecked.", "properties": {"barrier for holes": {"bar": "missed, with an error in a change of 0.63 eV, where 0.5 was allowed and predicting no change gives 1.03", "least_change_taken_as_resolved": "0.65 eV"}}, "failed": {"barrier for electrons": "an error in a change of 1.63 eV, against a bar of 0.50 and 1.60 for predicting no change"}}, "known_limit": "Against 12 measured cases on GaN and SiC, ten of this method's conduction edges were within about 0.8 eV, as often high as low. MgO's was about 3 eV too low, and that of an oxide of Al and Ti 1.5 eV too high. So a change in the barrier for electrons between insulators was no better than predicting none.", "caveats": ["By our own rule, a cell is partly crystallised if its cations' strongest Bragg peak is over half a perfect crystal's. Glassy ones have 0.15 to 0.4 of it, and some lie between.", "The hybrid's gaps of these glasses can miss those of real films by about 2 eV either way. Silica's is 9.9 eV against a measured 8.9 (Afanas'ev and Stesmans, 2000), and MgO's barriers on GaN are 2.3 eV for holes and 0.1 for electrons, against a measured 1.2 and 2.8 (Supardan and colleagues, 2019)."], "quench_ps": 13.8, "partly_crystallised": false, "strongest_bragg_peak_of_the_cations": 0.286, "barriers_ev": {"electrons": -0.086, "holes": 2.244}, "r2scan_gap_at_one_k_point_ev": 1.741, "largest_force_left_ev_angstrom": 0.145, "structure_from_learned_potential": {"lattice_angstrom": [[9.228, 5.328, 0.0], [-9.228, 5.328, 0.0], [0.0, 0.0, 46.071]], "sites_fractional": [["Si", 0.0042, 0.4994, 0.5955], ["Si", 0.1681, 0.8367, 0.5958], ["Si", 0.9986, 0.0014, 0.5955], ["Si", 0.1701, 0.3368, 0.5945], ["Si", 0.3354, 0.6676, 0.5956], ["Si", 0.3317, 0.1672, 0.5939], ["Si", 0.5008, 0.5017, 0.5942], ["Si", 0.6664, 0.833, 0.5948], ["Si", 0.4959, 0.0032, 0.5969], ["Si", 0.6684, 0.3341, 0.5956], ["Si", 0.832, 0.6657, 0.5943], ["Si", 0.8387, 0.1721, 0.596], ["C", 0.1689, 0.6695, 0.5824], ["C", 0.3326, 0.0009, 0.5806], ["C", 0.1653, 0.1679, 0.5812], ["C", 0.3353, 0.5022, 0.5807], ["C", 0.5003, 0.8368, 0.5827], ["C", 0.5017, 0.3346, 0.5817], ["C", 0.6669, 0.6674, 0.5804], ["C", 0.8323, 0.0014, 0.5819], ["C", 0.6671, 0.1667, 0.5828], ["C", 0.8356, 0.4999, 0.5819], ["C", 1.0, 0.834, 0.5821], ["C", 0.0032, 0.3348, 0.5806], ["Si", 0.1671, 0.6672, 0.5408], ["Si", 0.3332, 0.9998, 0.5402], ["Si", 0.166, 0.1667, 0.5403], ["Si", 0.3334, 0.5005, 0.5401], ["Si", 0.4999, 0.8342, 0.5409], ["Si", 0.5006, 0.3335, 0.5404], ["Si", 0.6666, 0.6668, 0.5399], ["Si", 0.8331, 0.0004, 0.5406], ["Si", 0.6665, 0.1664, 0.541], ["Si", 0.8337, 0.4996, 0.5406], ["Si", 0.0002, 0.8336, 0.5406], ["Si", 0.0005, 0.3335, 0.5402], ["C", 0.1667, 0.5, 0.5266], ["C", 0.3333, 0.8333, 0.5266], ["C", 0.1667, 1.0, 0.5266], ["C", 0.3333, 0.3333, 0.5266], ["C", 0.5, 0.6667, 0.5266], ["C", 0.5, 0.1667, 0.5266], ["C", 0.6667, 0.5, 0.5266], ["C", 0.8333, 0.8333, 0.5266], ["C", 0.6667, 1.0, 0.5266], ["C", 0.8333, 0.3333, 0.5266], ["C", 0.0, 0.6667, 0.5266], ["C", 0.0, 0.1667, 0.5266], ["Si", 0.1667, 0.5, 0.4855], ["Si", 0.3333, 0.8333, 0.4855], ["Si", 0.1667, 1.0, 0.4855], ["Si", 0.3333, 0.3333, 0.4855], ["Si", 0.5, 0.6667, 0.4855], ["Si", 0.5, 0.1667, 0.4855], ["Si", 0.6667, 0.5, 0.4855], ["Si", 0.8333, 0.8333, 0.4855], ["Si", 0.6667, 1.0, 0.4855], ["Si", 0.8333, 0.3333, 0.4855], ["Si", 0.0, 0.6667, 0.4855], ["Si", 0.0, 0.1667, 0.4855], ["C", 0.1667, 0.6667, 0.4718], ["C", 0.3333, 0.0, 0.4718], ["C", 0.1667, 0.1667, 0.4718], ["C", 0.3333, 0.5, 0.4718], ["C", 0.5, 0.8333, 0.4718], ["C", 0.5, 0.3333, 0.4718], ["C", 0.6667, 0.6667, 0.4718], ["C", 0.8333, 0.0, 0.4718], ["C", 0.6667, 0.1667, 0.4718], ["C", 0.8333, 0.5, 0.4718], ["C", 0.0, 0.8333, 0.4718], ["C", 0.0, 0.3333, 0.4718], ["Si", 0.1667, 0.6667, 0.4309], ["Si", 0.3333, 0.0, 0.4309], ["Si", 0.1667, 0.1667, 0.4309], ["Si", 0.3333, 0.5, 0.4309], ["Si", 0.5, 0.8333, 0.4309], ["Si", 0.5, 0.3333, 0.4309], ["Si", 0.6667, 0.6667, 0.4309], ["Si", 0.8333, 0.0, 0.4309], ["Si", 0.6667, 0.1667, 0.4309], ["Si", 0.8333, 0.5, 0.4309], ["Si", 0.0, 0.8333, 0.4309], ["Si", 0.0, 0.3333, 0.4309], ["C", 1.0, 0.5, 0.4173], ["C", 0.1667, 0.8333, 0.4173], ["C", 0.0, 0.0, 0.4173], ["C", 0.1667, 0.3333, 0.4173], ["C", 0.3333, 0.6667, 0.4173], ["C", 0.3333, 0.1667, 0.4173], ["C", 0.5, 0.5, 0.4173], ["C", 0.6667, 0.8333, 0.4173], ["C", 0.5, 1.0, 0.4173], ["C", 0.6667, 0.3333, 0.4173], ["C", 0.8333, 0.6667, 0.4173], ["C", 0.8333, 0.1667, 0.4173], ["Si", 1.0, 0.5, 0.3762], ["Si", 0.1667, 0.8333, 0.3762], ["Si", 0.0, 0.0, 0.3762], ["Si", 0.1667, 0.3333, 0.3762], ["Si", 0.3333, 0.6667, 0.3762], ["Si", 0.3333, 0.1667, 0.3762], ["Si", 0.5, 0.5, 0.3762], ["Si", 0.6667, 0.8333, 0.3762], ["Si", 0.5, 1.0, 0.3762], ["Si", 0.6667, 0.3333, 0.3762], ["Si", 0.8333, 0.6667, 0.3762], ["Si", 0.8333, 0.1667, 0.3762], ["C", 0.1667, 0.6667, 0.3625], ["C", 0.3333, 0.0, 0.3625], ["C", 0.1667, 0.1667, 0.3625], ["C", 0.3333, 0.5, 0.3625], ["C", 0.5, 0.8333, 0.3625], ["C", 0.5, 0.3333, 0.3625], ["C", 0.6667, 0.6667, 0.3625], ["C", 0.8333, 0.0, 0.3625], ["C", 0.6667, 0.1667, 0.3625], ["C", 0.8333, 0.5, 0.3625], ["C", 0.0, 0.8333, 0.3625], ["C", 0.0, 0.3333, 0.3625], ["H", 0.1667, 0.6667, 0.3393], ["H", 0.3333, 0.0, 0.3393], ["H", 0.1667, 0.1667, 0.3393], ["H", 0.3333, 0.5, 0.3393], ["H", 0.5, 0.8333, 0.3393], ["H", 0.5, 0.3333, 0.3393], ["H", 0.6667, 0.6667, 0.3393], ["H", 0.8333, 0.0, 0.3393], ["H", 0.6667, 0.1667, 0.3393], ["H", 0.8333, 0.5, 0.3393], ["H", 0.0, 0.8333, 0.3393], ["H", 0.0, 0.3333, 0.3393], ["Si", 0.0006, 0.5046, 0.0013], ["Si", 0.1711, 0.8374, 0.0022], ["Si", 0.0071, 0.9996, 0.9995], ["Si", 0.1659, 0.337, 0.9978], ["Si", 0.3332, 0.6694, 0.0003], ["Si", 0.3389, 0.1676, 0.0011], ["Si", 0.5029, 0.5046, 0.9998], ["Si", 0.6686, 0.8337, 0.0], ["Si", 0.5033, 0.0035, 0.0007], ["Si", 0.6696, 0.3367, 0.0008], ["Si", 0.8332, 0.6656, 0.9999], ["Si", 0.832, 0.1627, 0.9989], ["C", 0.1686, 0.6688, 0.0146], ["C", 0.337, 0.0018, 0.0152], ["C", 0.1703, 0.1709, 0.0124], ["C", 0.3332, 0.5017, 0.0127], ["C", 0.5014, 0.8348, 0.0134], ["C", 0.5023, 0.3369, 0.0137], ["C", 0.6689, 0.6687, 0.014], ["C", 0.8379, 0.9996, 0.0129], ["C", 0.6696, 0.169, 0.0139], ["C", 0.8342, 0.5013, 0.0144], ["C", 0.0008, 0.8321, 0.0139], ["C", 0.9987, 0.3337, 0.0123], ["Si", 0.1672, 0.667, 0.0552], ["Si", 0.3342, 0.0004, 0.0554], ["Si", 0.1672, 0.1679, 0.0541], ["Si", 0.3331, 0.5, 0.0542], ["Si", 0.5001, 0.8335, 0.0546], ["Si", 0.5003, 0.3341, 0.0547], ["Si", 0.6672, 0.6672, 0.0547], ["Si", 0.8343, 0.9998, 0.0542], ["Si", 0.6674, 0.1672, 0.0547], ["Si", 0.8333, 0.5001, 0.055], ["Si", 0.9996, 0.833, 0.0547], ["Si", 0.9995, 0.333, 0.0541], ["C", 0.1667, 0.5, 0.0682], ["C", 0.3333, 0.8333, 0.0682], ["C", 0.1667, 1.0, 0.0682], ["C", 0.3333, 0.3333, 0.0682], ["C", 0.5, 0.6667, 0.0682], ["C", 0.5, 0.1667, 0.0682], ["C", 0.6667, 0.5, 0.0682], ["C", 0.8333, 0.8333, 0.0682], ["C", 0.6667, 1.0, 0.0682], ["C", 0.8333, 0.3333, 0.0682], ["C", 0.0, 0.6667, 0.0682], ["C", 0.0, 0.1667, 0.0682], ["Si", 0.1667, 0.5, 0.1093], ["Si", 0.3333, 0.8333, 0.1093], ["Si", 0.1667, 1.0, 0.1093], ["Si", 0.3333, 0.3333, 0.1093], ["Si", 0.5, 0.6667, 0.1093], ["Si", 0.5, 0.1667, 0.1093], ["Si", 0.6667, 0.5, 0.1093], ["Si", 0.8333, 0.8333, 0.1093], ["Si", 0.6667, 1.0, 0.1093], ["Si", 0.8333, 0.3333, 0.1093], ["Si", 0.0, 0.6667, 0.1093], ["Si", 0.0, 0.1667, 0.1093], ["C", 0.1667, 0.6667, 0.123], ["C", 0.3333, 0.0, 0.123], ["C", 0.1667, 0.1667, 0.123], ["C", 0.3333, 0.5, 0.123], ["C", 0.5, 0.8333, 0.123], ["C", 0.5, 0.3333, 0.123], ["C", 0.6667, 0.6667, 0.123], ["C", 0.8333, 0.0, 0.123], ["C", 0.6667, 0.1667, 0.123], ["C", 0.8333, 0.5, 0.123], ["C", 0.0, 0.8333, 0.123], ["C", 0.0, 0.3333, 0.123], ["Si", 0.1667, 0.6667, 0.164], ["Si", 0.3333, 0.0, 0.164], ["Si", 0.1667, 0.1667, 0.164], ["Si", 0.3333, 0.5, 0.164], ["Si", 0.5, 0.8333, 0.164], ["Si", 0.5, 0.3333, 0.164], ["Si", 0.6667, 0.6667, 0.164], ["Si", 0.8333, 0.0, 0.164], ["Si", 0.6667, 0.1667, 0.164], ["Si", 0.8333, 0.5, 0.164], ["Si", 0.0, 0.8333, 0.164], ["Si", 0.0, 0.3333, 0.164], ["C", 1.0, 0.5, 0.1775], ["C", 0.1667, 0.8333, 0.1775], ["C", 0.0, 0.0, 0.1775], ["C", 0.1667, 0.3333, 0.1775], ["C", 0.3333, 0.6667, 0.1775], ["C", 0.3333, 0.1667, 0.1775], ["C", 0.5, 0.5, 0.1775], ["C", 0.6667, 0.8333, 0.1775], ["C", 0.5, 1.0, 0.1775], ["C", 0.6667, 0.3333, 0.1775], ["C", 0.8333, 0.6667, 0.1775], ["C", 0.8333, 0.1667, 0.1775], ["Si", 1.0, 0.5, 0.2186], ["Si", 0.1667, 0.8333, 0.2186], ["Si", 0.0, 0.0, 0.2186], ["Si", 0.1667, 0.3333, 0.2186], ["Si", 0.3333, 0.6667, 0.2186], ["Si", 0.3333, 0.1667, 0.2186], ["Si", 0.5, 0.5, 0.2186], ["Si", 0.6667, 0.8333, 0.2186], ["Si", 0.5, 1.0, 0.2186], ["Si", 0.6667, 0.3333, 0.2186], ["Si", 0.8333, 0.6667, 0.2186], ["Si", 0.8333, 0.1667, 0.2186], ["C", 0.1667, 0.6667, 0.2323], ["C", 0.3333, 0.0, 0.2323], ["C", 0.1667, 0.1667, 0.2323], ["C", 0.3333, 0.5, 0.2323], ["C", 0.5, 0.8333, 0.2323], ["C", 0.5, 0.3333, 0.2323], ["C", 0.6667, 0.6667, 0.2323], ["C", 0.8333, 0.0, 0.2323], ["C", 0.6667, 0.1667, 0.2323], ["C", 0.8333, 0.5, 0.2323], ["C", 0.0, 0.8333, 0.2323], ["C", 0.0, 0.3333, 0.2323], ["H", 0.1667, 0.6667, 0.2555], ["H", 0.3333, 0.0, 0.2555], ["H", 0.1667, 0.1667, 0.2555], ["H", 0.3333, 0.5, 0.2555], ["H", 0.5, 0.8333, 0.2555], ["H", 0.5, 0.3333, 0.2555], ["H", 0.6667, 0.6667, 0.2555], ["H", 0.8333, 0.0, 0.2555], ["H", 0.6667, 0.1667, 0.2555], ["H", 0.8333, 0.5, 0.2555], ["H", 0.0, 0.8333, 0.2555], ["H", 0.0, 0.3333, 0.2555], ["Nb", 0.1811, 0.9964, 0.9373], ["Nb", 0.687, 0.6828, 0.6554], ["O", 0.862, 0.8246, 0.8689], ["O", 0.9391, 0.9364, 0.7325], ["O", 0.641, 0.1339, 0.9177], ["O", 0.6086, 0.322, 0.8512], ["O", 0.4612, 0.2229, 0.6759], ["Nb", 0.5533, 0.2075, 0.8169], ["O", 0.048, 0.9567, 0.9051], ["O", 0.1028, 0.9056, 0.7967], ["O", 0.8384, 0.9003, 0.7839], ["O", 0.5184, 0.0199, 0.9651], ["O", 0.3618, 0.1317, 0.8049], ["O", 0.179, 0.854, 0.6315], ["O", 0.6957, 0.5161, 0.6798], ["O", 0.6723, 0.3334, 0.6316], ["O", 0.4122, 0.3499, 0.7244], ["O", 0.8412, 0.056, 0.8422], ["O", 0.9851, 0.1756, 0.6794], ["Nb", 0.68, 0.9956, 0.9339], ["O", 0.1276, 0.5111, 0.9155], ["Nb", 0.9389, 0.0448, 0.8737], ["Nb", 0.4059, 0.1474, 0.7177], ["O", 0.5964, 0.6717, 0.7378], ["O", 0.6664, 0.9728, 0.7649], ["Nb", 0.315, 0.0153, 0.6552], ["O", 0.3195, 0.6711, 0.964], ["Nb", 0.6748, 0.1046, 0.7265], ["O", 0.6649, 0.8135, 0.6304], ["O", 0.6515, 0.1411, 0.6878], ["O", 0.3473, 0.305, 0.876], ["O", 0.1544, 0.3502, 0.9624], ["O", 0.0937, 0.1705, 0.7802], ["Nb", 0.0722, 0.0133, 0.7658], ["Ti", 0.7211, 0.5348, 0.9328], ["O", 0.8084, 0.9979, 0.9066], ["O", 0.6651, 0.6535, 0.9177], ["O", 0.0146, 0.4876, 0.6303], ["Nb", 0.8021, 0.4334, 0.7576], ["Nb", 0.6755, 0.3237, 0.6723], ["O", 0.3534, 0.1474, 0.9661], ["O", 0.1841, 0.3537, 0.6304], ["Nb", 0.2033, 0.9888, 0.8313], ["O", 0.8222, 0.8234, 0.679], ["Nb", 0.7448, 0.8615, 0.7444], ["O", 0.8685, 0.5901, 0.9056], ["O", 0.1447, 0.7972, 0.9161], ["O", 0.5165, 0.8201, 0.9208], ["Ti", 0.9876, 0.0118, 0.6699], ["Ti", 0.3389, 0.5164, 0.6536], ["Nb", 0.7148, 0.959, 0.8071], ["O", 0.5082, 0.5914, 0.6814], ["O", 0.0104, 0.5352, 0.9659], ["O", 0.6641, 0.3462, 0.789], ["Nb", 0.459, 0.2345, 0.8809], ["O", 0.6568, 0.8309, 0.9645], ["O", 0.8631, 0.1956, 0.6309], ["O", 0.4994, 0.51, 0.63], ["O", 0.8787, 0.3865, 0.6806], ["O", 0.3482, 0.9748, 0.6942], ["O", 0.3831, 0.0623, 0.8553], ["O", 0.5863, 0.7968, 0.8202], ["O", 0.0494, 0.2342, 0.89], ["O", 0.5771, 0.3478, 0.9158], ["O", 0.1591, 0.0326, 0.6771], ["O", 0.8238, 0.6482, 0.9647], ["Nb", 0.9834, 0.7696, 0.8852], ["O", 0.3231, 0.1608, 0.6289], ["O", 0.7126, 0.9585, 0.7133], ["O", 0.9649, 0.5394, 0.7741], ["O", 0.4992, 0.0762, 0.7432], ["O", 0.108, 0.068, 0.8488], ["O", 0.8133, 0.658, 0.6297], ["O", 0.8148, 0.134, 0.964], ["O", 0.7601, 0.5719, 0.7411], ["O", 0.1895, 0.4687, 0.6779], ["Nb", 0.5859, 0.5073, 0.716], ["Ti", 0.5295, 0.1805, 0.941], ["O", 0.3431, 0.6575, 0.6314], ["O", 0.1098, 0.8042, 0.8541], ["O", 0.8253, 0.2677, 0.7436], ["Ti", 0.5175, 0.6579, 0.9354], ["Nb", 0.0029, 0.3434, 0.6592], ["Nb", 0.1873, 0.3438, 0.9206], ["O", 0.6249, 0.0833, 0.8155], ["O", 0.3678, 0.5062, 0.9158], ["O", 0.3684, 0.0804, 0.9151], ["O", 0.6279, 0.3279, 0.719], ["Nb", 0.1583, 0.6533, 0.9398], ["O", 0.0388, 0.9926, 0.9647], ["O", 0.1837, 0.8466, 0.9666], ["O", 0.242, 0.076, 0.7415], ["O", 0.5132, 0.522, 0.9647], ["O", 0.6657, 0.342, 0.9651], ["O", 0.9901, 0.0018, 0.6307], ["O", 0.471, 0.0088, 0.6322], ["O", 0.2157, 0.1943, 0.9285]]}, "structure_after_r2scan": {"lattice_angstrom": [[9.228, 5.328, 0.0], [-9.228, 5.328, 0.0], [0.0, 0.0, 46.071]], "sites_fractional": [["Si", 0.0014, 0.4979, 0.595], ["Si", 0.1654, 0.8338, 0.5947], ["Si", 0.9981, 0.0005, 0.5947], ["Si", 0.168, 0.3352, 0.5941], ["Si", 0.3328, 0.6659, 0.5947], ["Si", 0.3299, 0.1646, 0.5941], ["Si", 0.498, 0.5004, 0.594], ["Si", 0.6646, 0.8311, 0.5943], ["Si", 0.4969, 0.0002, 0.5952], ["Si", 0.6658, 0.3325, 0.5967], ["Si", 0.8287, 0.664, 0.5945], ["Si", 0.8371, 0.1705, 0.5953], ["C", 0.1664, 0.6673, 0.5818], ["C", 0.3319, 0.9993, 0.5804], ["C", 0.1648, 0.1667, 0.5811], ["C", 0.333, 0.5007, 0.5803], ["C", 0.4989, 0.8342, 0.5819], ["C", 0.4997, 0.3329, 0.5821], ["C", 0.665, 0.6658, 0.5802], ["C", 0.8312, 1.0, 0.5818], ["C", 0.6662, 0.1665, 0.5826], ["C", 0.8328, 0.4985, 0.5823], ["C", 0.9976, 0.8321, 0.5819], ["C", 0.0015, 0.3336, 0.5803], ["Si", 0.1666, 0.6667, 0.5405], ["Si", 0.3331, 0.9997, 0.54], ["Si", 0.1661, 0.1667, 0.5402], ["Si", 0.3331, 0.5001, 0.5399], ["Si", 0.4997, 0.8335, 0.5405], ["Si", 0.5003, 0.3332, 0.5406], ["Si", 0.6663, 0.6664, 0.5399], ["Si", 0.8329, 0.0001, 0.5405], ["Si", 0.6665, 0.1667, 0.5409], ["Si", 0.8329, 0.4993, 0.5407], ["Si", 0.9995, 0.833, 0.5405], ["Si", 0.0003, 0.3333, 0.54], ["C", 0.1667, 0.5, 0.5266], ["C", 0.3333, 0.8333, 0.5266], ["C", 0.1667, 1.0, 0.5266], ["C", 0.3333, 0.3333, 0.5266], ["C", 0.5, 0.6667, 0.5266], ["C", 0.5, 0.1667, 0.5266], ["C", 0.6667, 0.5, 0.5266], ["C", 0.8333, 0.8333, 0.5266], ["C", 0.6667, 1.0, 0.5266], ["C", 0.8333, 0.3333, 0.5266], ["C", 0.0, 0.6667, 0.5266], ["C", 0.0, 0.1667, 0.5266], ["Si", 0.1667, 0.5, 0.4855], ["Si", 0.3333, 0.8333, 0.4855], ["Si", 0.1667, 1.0, 0.4855], ["Si", 0.3333, 0.3333, 0.4855], ["Si", 0.5, 0.6667, 0.4855], ["Si", 0.5, 0.1667, 0.4855], ["Si", 0.6667, 0.5, 0.4855], ["Si", 0.8333, 0.8333, 0.4855], ["Si", 0.6667, 1.0, 0.4855], ["Si", 0.8333, 0.3333, 0.4855], ["Si", 0.0, 0.6667, 0.4855], ["Si", 0.0, 0.1667, 0.4855], ["C", 0.1667, 0.6667, 0.4718], ["C", 0.3333, 0.0, 0.4718], ["C", 0.1667, 0.1667, 0.4718], ["C", 0.3333, 0.5, 0.4718], ["C", 0.5, 0.8333, 0.4718], ["C", 0.5, 0.3333, 0.4718], ["C", 0.6667, 0.6667, 0.4718], ["C", 0.8333, 0.0, 0.4718], ["C", 0.6667, 0.1667, 0.4718], ["C", 0.8333, 0.5, 0.4718], ["C", 0.0, 0.8333, 0.4718], ["C", 0.0, 0.3333, 0.4718], ["Si", 0.1667, 0.6667, 0.4309], ["Si", 0.3333, 0.0, 0.4309], ["Si", 0.1667, 0.1667, 0.4309], ["Si", 0.3333, 0.5, 0.4309], ["Si", 0.5, 0.8333, 0.4309], ["Si", 0.5, 0.3333, 0.4309], ["Si", 0.6667, 0.6667, 0.4309], ["Si", 0.8333, 0.0, 0.4309], ["Si", 0.6667, 0.1667, 0.4309], ["Si", 0.8333, 0.5, 0.4309], ["Si", 0.0, 0.8333, 0.4309], ["Si", 0.0, 0.3333, 0.4309], ["C", 1.0, 0.5, 0.4173], ["C", 0.1667, 0.8333, 0.4173], ["C", 0.0, 0.0, 0.4173], ["C", 0.1667, 0.3333, 0.4173], ["C", 0.3333, 0.6667, 0.4173], ["C", 0.3333, 0.1667, 0.4173], ["C", 0.5, 0.5, 0.4173], ["C", 0.6667, 0.8333, 0.4173], ["C", 0.5, 1.0, 0.4173], ["C", 0.6667, 0.3333, 0.4173], ["C", 0.8333, 0.6667, 0.4173], ["C", 0.8333, 0.1667, 0.4173], ["Si", 1.0, 0.5, 0.3762], ["Si", 0.1667, 0.8333, 0.3762], ["Si", 0.0, 0.0, 0.3762], ["Si", 0.1667, 0.3333, 0.3762], ["Si", 0.3333, 0.6667, 0.3762], ["Si", 0.3333, 0.1667, 0.3762], ["Si", 0.5, 0.5, 0.3762], ["Si", 0.6667, 0.8333, 0.3762], ["Si", 0.5, 1.0, 0.3762], ["Si", 0.6667, 0.3333, 0.3762], ["Si", 0.8333, 0.6667, 0.3762], ["Si", 0.8333, 0.1667, 0.3762], ["C", 0.1667, 0.6667, 0.3625], ["C", 0.3333, 0.0, 0.3625], ["C", 0.1667, 0.1667, 0.3625], ["C", 0.3333, 0.5, 0.3625], ["C", 0.5, 0.8333, 0.3625], ["C", 0.5, 0.3333, 0.3625], ["C", 0.6667, 0.6667, 0.3625], ["C", 0.8333, 0.0, 0.3625], ["C", 0.6667, 0.1667, 0.3625], ["C", 0.8333, 0.5, 0.3625], ["C", 0.0, 0.8333, 0.3625], ["C", 0.0, 0.3333, 0.3625], ["H", 0.1667, 0.6667, 0.3393], ["H", 0.3333, 0.0, 0.3393], ["H", 0.1667, 0.1667, 0.3393], ["H", 0.3333, 0.5, 0.3393], ["H", 0.5, 0.8333, 0.3393], ["H", 0.5, 0.3333, 0.3393], ["H", 0.6667, 0.6667, 0.3393], ["H", 0.8333, 0.0, 0.3393], ["H", 0.6667, 0.1667, 0.3393], ["H", 0.8333, 0.5, 0.3393], ["H", 0.0, 0.8333, 0.3393], ["H", 0.0, 0.3333, 0.3393], ["Si", 0.9986, 0.502, 0.0011], ["Si", 0.1697, 0.8353, 0.0021], ["Si", 0.0046, 0.9976, 0.9996], ["Si", 0.1649, 0.3346, 0.9969], ["Si", 0.3317, 0.6671, 0.0002], ["Si", 0.336, 0.165, 0.001], ["Si", 0.5028, 0.5024, 0.9995], ["Si", 0.6662, 0.8321, 0.0002], ["Si", 0.5013, 0.0018, 0.0009], ["Si", 0.6673, 0.3344, 0.0006], ["Si", 0.8319, 0.6645, 0.0], ["Si", 0.8306, 0.1615, 0.9988], ["C", 0.167, 0.6667, 0.0144], ["C", 0.3353, 0.0002, 0.0151], ["C", 0.1684, 0.1691, 0.0122], ["C", 0.3328, 0.4996, 0.0121], ["C", 0.4994, 0.8334, 0.0135], ["C", 0.5004, 0.3346, 0.0135], ["C", 0.6675, 0.6675, 0.0139], ["C", 0.8361, 0.9982, 0.0127], ["C", 0.6684, 0.1678, 0.0138], ["C", 0.8326, 0.4995, 0.0142], ["C", 0.9998, 0.8308, 0.0139], ["C", 0.9982, 0.3322, 0.0119], ["Si", 0.1669, 0.6667, 0.0551], ["Si", 0.3339, 0.0, 0.0553], ["Si", 0.1669, 0.1677, 0.054], ["Si", 0.333, 0.4995, 0.0539], ["Si", 0.4995, 0.8331, 0.0546], ["Si", 0.4999, 0.3336, 0.0546], ["Si", 0.6669, 0.667, 0.0546], ["Si", 0.834, 0.9994, 0.0542], ["Si", 0.6672, 0.1671, 0.0546], ["Si", 0.833, 0.4997, 0.0549], ["Si", 0.9994, 0.8326, 0.0547], ["Si", 0.9995, 0.3326, 0.0539], ["C", 0.1667, 0.5, 0.0682], ["C", 0.3333, 0.8333, 0.0682], ["C", 0.1667, 1.0, 0.0682], ["C", 0.3333, 0.3333, 0.0682], ["C", 0.5, 0.6667, 0.0682], ["C", 0.5, 0.1667, 0.0682], ["C", 0.6667, 0.5, 0.0682], ["C", 0.8333, 0.8333, 0.0682], ["C", 0.6667, 1.0, 0.0682], ["C", 0.8333, 0.3333, 0.0682], ["C", 0.0, 0.6667, 0.0682], ["C", 0.0, 0.1667, 0.0682], ["Si", 0.1667, 0.5, 0.1093], ["Si", 0.3333, 0.8333, 0.1093], ["Si", 0.1667, 1.0, 0.1093], ["Si", 0.3333, 0.3333, 0.1093], ["Si", 0.5, 0.6667, 0.1093], ["Si", 0.5, 0.1667, 0.1093], ["Si", 0.6667, 0.5, 0.1093], ["Si", 0.8333, 0.8333, 0.1093], ["Si", 0.6667, 1.0, 0.1093], ["Si", 0.8333, 0.3333, 0.1093], ["Si", 0.0, 0.6667, 0.1093], ["Si", 0.0, 0.1667, 0.1093], ["C", 0.1667, 0.6667, 0.123], ["C", 0.3333, 0.0, 0.123], ["C", 0.1667, 0.1667, 0.123], ["C", 0.3333, 0.5, 0.123], ["C", 0.5, 0.8333, 0.123], ["C", 0.5, 0.3333, 0.123], ["C", 0.6667, 0.6667, 0.123], ["C", 0.8333, 0.0, 0.123], ["C", 0.6667, 0.1667, 0.123], ["C", 0.8333, 0.5, 0.123], ["C", 0.0, 0.8333, 0.123], ["C", 0.0, 0.3333, 0.123], ["Si", 0.1667, 0.6667, 0.164], ["Si", 0.3333, 0.0, 0.164], ["Si", 0.1667, 0.1667, 0.164], ["Si", 0.3333, 0.5, 0.164], ["Si", 0.5, 0.8333, 0.164], ["Si", 0.5, 0.3333, 0.164], ["Si", 0.6667, 0.6667, 0.164], ["Si", 0.8333, 0.0, 0.164], ["Si", 0.6667, 0.1667, 0.164], ["Si", 0.8333, 0.5, 0.164], ["Si", 0.0, 0.8333, 0.164], ["Si", 0.0, 0.3333, 0.164], ["C", 1.0, 0.5, 0.1775], ["C", 0.1667, 0.8333, 0.1775], ["C", 0.0, 0.0, 0.1775], ["C", 0.1667, 0.3333, 0.1775], ["C", 0.3333, 0.6667, 0.1775], ["C", 0.3333, 0.1667, 0.1775], ["C", 0.5, 0.5, 0.1775], ["C", 0.6667, 0.8333, 0.1775], ["C", 0.5, 1.0, 0.1775], ["C", 0.6667, 0.3333, 0.1775], ["C", 0.8333, 0.6667, 0.1775], ["C", 0.8333, 0.1667, 0.1775], ["Si", 1.0, 0.5, 0.2186], ["Si", 0.1667, 0.8333, 0.2186], ["Si", 0.0, 0.0, 0.2186], ["Si", 0.1667, 0.3333, 0.2186], ["Si", 0.3333, 0.6667, 0.2186], ["Si", 0.3333, 0.1667, 0.2186], ["Si", 0.5, 0.5, 0.2186], ["Si", 0.6667, 0.8333, 0.2186], ["Si", 0.5, 1.0, 0.2186], ["Si", 0.6667, 0.3333, 0.2186], ["Si", 0.8333, 0.6667, 0.2186], ["Si", 0.8333, 0.1667, 0.2186], ["C", 0.1667, 0.6667, 0.2323], ["C", 0.3333, 0.0, 0.2323], ["C", 0.1667, 0.1667, 0.2323], ["C", 0.3333, 0.5, 0.2323], ["C", 0.5, 0.8333, 0.2323], ["C", 0.5, 0.3333, 0.2323], ["C", 0.6667, 0.6667, 0.2323], ["C", 0.8333, 0.0, 0.2323], ["C", 0.6667, 0.1667, 0.2323], ["C", 0.8333, 0.5, 0.2323], ["C", 0.0, 0.8333, 0.2323], ["C", 0.0, 0.3333, 0.2323], ["H", 0.1667, 0.6667, 0.2555], ["H", 0.3333, 0.0, 0.2555], ["H", 0.1667, 0.1667, 0.2555], ["H", 0.3333, 0.5, 0.2555], ["H", 0.5, 0.8333, 0.2555], ["H", 0.5, 0.3333, 0.2555], ["H", 0.6667, 0.6667, 0.2555], ["H", 0.8333, 0.0, 0.2555], ["H", 0.6667, 0.1667, 0.2555], ["H", 0.8333, 0.5, 0.2555], ["H", 0.0, 0.8333, 0.2555], ["H", 0.0, 0.3333, 0.2555], ["Nb", 0.1698, 0.9856, 0.9377], ["Nb", 0.6779, 0.6815, 0.6557], ["O", 0.8459, 0.81, 0.8702], ["O", 0.8432, 0.8668, 0.7363], ["O", 0.6347, 0.1339, 0.9178], ["O", 0.5675, 0.3199, 0.8539], ["O", 0.4528, 0.1986, 0.6768], ["Nb", 0.5115, 0.1849, 0.8215], ["O", 0.0357, 0.9444, 0.9055], ["O", 0.0455, 0.8826, 0.7996], ["O", 0.7646, 0.8503, 0.7883], ["O", 0.5131, 0.017, 0.9651], ["O", 0.3269, 0.0762, 0.8039], ["O", 0.1756, 0.8472, 0.6306], ["O", 0.6685, 0.5099, 0.6794], ["O", 0.6648, 0.3279, 0.6328], ["O", 0.3743, 0.3072, 0.7202], ["O", 0.8127, 0.0299, 0.8445], ["O", 0.973, 0.167, 0.6784], ["Nb", 0.6708, 0.9951, 0.9351], ["O", 0.1217, 0.5052, 0.9151], ["Nb", 0.9219, 0.0308, 0.8751], ["Nb", 0.2973, 0.093, 0.7142], ["O", 0.5078, 0.6255, 0.7367], ["O", 0.5921, 0.9294, 0.7705], ["Nb", 0.3251, 0.002, 0.6525], ["O", 0.3183, 0.6661, 0.9638], ["Nb", 0.6095, 0.0706, 0.7295], ["O", 0.6588, 0.8112, 0.6299], ["O", 0.6435, 0.136, 0.6919], ["O", 0.3122, 0.3136, 0.8792], ["O", 0.1546, 0.3436, 0.9614], ["O", 0.0026, 0.1224, 0.7776], ["Nb", 0.9816, 0.9583, 0.7681], ["Ti", 0.6991, 0.5293, 0.9356], ["O", 0.7957, 0.9868, 0.9082], ["O", 0.6546, 0.6531, 0.9183], ["O", 0.0105, 0.4856, 0.6299], ["Nb", 0.738, 0.4074, 0.7589], ["Nb", 0.6593, 0.3166, 0.6746], ["O", 0.3462, 0.1441, 0.9658], ["O", 0.1797, 0.3508, 0.63], ["Nb", 0.168, 0.9608, 0.8318], ["O", 0.8195, 0.8297, 0.6778], ["Nb", 0.6536, 0.8071, 0.749], ["O", 0.8443, 0.5747, 0.9069], ["O", 0.128, 0.7828, 0.9164], ["O", 0.5065, 0.8203, 0.9211], ["Ti", 0.9825, 0.0118, 0.6687], ["Ti", 0.3299, 0.5157, 0.653], ["Nb", 0.665, 0.9328, 0.8119], ["O", 0.4933, 0.5912, 0.6806], ["O", 0.0051, 0.5273, 0.9655], ["O", 0.6166, 0.3248, 0.7936], ["Nb", 0.4241, 0.2384, 0.8834], ["O", 0.6505, 0.8291, 0.9646], ["O", 0.8594, 0.1925, 0.6302], ["O", 0.4939, 0.5112, 0.6297], ["O", 0.8644, 0.3752, 0.6794], ["O", 0.3091, 0.9364, 0.6906], ["O", 0.3506, 0.0691, 0.8569], ["O", 0.5295, 0.7815, 0.8272], ["O", 0.032, 0.2227, 0.8906], ["O", 0.5515, 0.3417, 0.9169], ["O", 0.1616, 0.047, 0.6809], ["O", 0.8211, 0.6486, 0.9647], ["Nb", 0.9626, 0.7506, 0.8871], ["O", 0.319, 0.1506, 0.6293], ["O", 0.6313, 0.9097, 0.7179], ["O", 0.916, 0.5265, 0.7656], ["O", 0.4337, 0.0692, 0.7376], ["O", 0.0872, 0.0571, 0.8487], ["O", 0.8041, 0.6564, 0.6299], ["O", 0.811, 0.1334, 0.9638], ["O", 0.674, 0.5467, 0.7493], ["O", 0.1782, 0.4647, 0.677], ["Nb", 0.5459, 0.4829, 0.7159], ["Ti", 0.5196, 0.1758, 0.9411], ["O", 0.3362, 0.6571, 0.6306], ["O", 0.0869, 0.783, 0.8548], ["O", 0.7475, 0.2245, 0.7504], ["Ti", 0.5082, 0.6601, 0.9363], ["Nb", 0.9929, 0.3414, 0.6584], ["Nb", 0.1845, 0.3357, 0.9189], ["O", 0.6006, 0.0777, 0.8212], ["O", 0.3612, 0.5084, 0.9172], ["O", 0.3571, 0.07, 0.915], ["O", 0.6425, 0.3554, 0.7182], ["Nb", 0.1529, 0.6444, 0.9398], ["O", 0.0314, 0.9864, 0.9646], ["O", 0.1822, 0.8427, 0.9664], ["O", 0.1487, 0.0183, 0.741], ["O", 0.5182, 0.5177, 0.9641], ["O", 0.66, 0.3384, 0.9647], ["O", 0.9951, 0.0025, 0.6301], ["O", 0.4769, 0.9986, 0.6312], ["O", 0.207, 0.1828, 0.9275]]}, "definitions": "The barrier for holes is the channel's valence edge less the insulator's, and that for electrons is the insulator's conduction edge less the channel's. By our own rule, the glass's valence edge passes over one filled level for every 20 anions, which in oxides usually puts it 0.2 to 0.7 eV under the highest, and with nitrogen can put it further. Its conduction edge passes over up to as many empty levels that are spread over fewer than ten atoms.", "run_times": ["r²SCAN and HSE06 on the channel's crystal (8 atoms): 8 s on 16 vCPUs (Intel Xeon).", "melt, quench and vibrations of the glass with PET-MAD, 6 runs (102 atoms): 1,759 to 2,333 s each on 4 vCPUs (AMD EPYC).", "r²SCAN relaxation of the glass in the DFT code, 6 runs (102 atoms): 398 to 823 s each on 16 vCPUs (AMD EPYC).", "levels of the glass in the DFT code, once with HSE06 and twice with dielectric-dependent PBE0, 6 runs (102 atoms): 441 to 710 s each on 16 vCPUs (AMD EPYC).", "melt and quench of the insulator on the channel with PET-MAD, 10 runs (265 atoms): 672 to 1,537 s each on 16 vCPUs (AMD EPYC, Intel Xeon).", "r²SCAN relaxation of the stack in the DFT code, 10 runs (361 atoms): 306 to 765 s each on 16 vCPUs (Intel Xeon)."]}